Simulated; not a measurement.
{"formula": "C14H17ClN2", "space_group": "P-1", "property": "electric field gradients and quadrupole couplings", "method": {"name": "r²SCAN+rVV10", "program": "dft", "known_error": "In our tests on 74 crystals, 83 quadrupole couplings of various elements lay typically 10% from the measured ones, and within 25% four times in five, though small ones can be far off."}, "notes": ["The gradients are for atoms at rest. Vzz is the tensor's principal value of largest size. A coupling is the size of eQVzz/h, for the isotope's tabulated quadrupole moment Q (Stone, IAEA, INDC(NDS)-0833, 2021). A site's number counts its element's sites in the structure's order.", "Our tests had no ²H, and no ¹⁴N in a molecule. Where water or a CH₃, NH₃ or NH₄ group turns, a measured coupling is an average, and can be far smaller.", "The remaining notes are on the crystal's structure and ground state.", "In a crystal of molecules, the gap in r²SCAN+rVV10 was typically 35 to 45% narrower than by G₀W₀ in our tests."], "structure": {"cell": {"a": 5.611, "b": 9.736, "c": 11.636, "alpha": 77.73, "beta": 78.07, "gamma": 83.34}, "sites": [["C", "2i", 0.0386, 0.3478, 0.3783], ["C", "2i", 0.0496, 0.1483, 0.1024], ["C", "2i", 0.0522, 0.2156, 0.3479], ["C", "2i", 0.0597, 0.1762, 0.9694], ["C", "2i", 0.0781, 0.2225, 0.7224], ["C", "2i", 0.1419, 0.8699, 0.6041], ["C", "2i", 0.1325, 0.7359, 0.2028], ["C", "2i", 0.1409, 0.7588, 0.0797], ["C", "2i", 0.1669, 0.6054, 0.5467], ["C", "2i", 0.2707, 0.1354, 0.8936], ["C", "2i", 0.2797, 0.1586, 0.7711], ["C", "2i", 0.2689, 0.17, 0.2602], ["C", "2i", 0.3458, 0.8235, 0.5278], ["C", "2i", 0.359, 0.6908, 0.4992], ["H", "2i", 0.0367, 0.4029, 0.1367], ["H", "2i", 0.0782, 0.0351, 0.1363], ["H", "2i", 0.0843, 0.2403, 0.6265], ["H", "2i", 0.1307, 0.8151, 0.852], ["H", "2i", 0.1313, 0.9734, 0.6266], ["H", "2i", 0.1902, 0.4144, 0.3423], ["H", "2i", 0.1774, 0.5019, 0.5251], ["H", "2i", 0.2411, 0.3953, 0.008], ["H", "2i", 0.2908, 0.6847, 0.2389], ["H", "2i", 0.3054, 0.7267, 0.0211], ["H", "2i", 0.2989, 0.0553, 0.2764], ["H", "2i", 0.3475, 0.4076, 0.1283], ["H", "2i", 0.4289, 0.0864, 0.9309], ["H", "2i", 0.4455, 0.1278, 0.7131], ["H", "2i", 0.4336, 0.2136, 0.2692], ["H", "2i", 0.4965, 0.8902, 0.4912], ["H", "2i", 0.5165, 0.6544, 0.439], ["N", "2i", 0.2115, 0.3634, 0.1011], ["N", "2i", 0.2486, 0.2116, 0.1325], ["Cl", "2i", 0.3485, 0.5209, 0.8362]], "relaxed_in": "r²SCAN+rVV10", "starting_structure": "a measured one from the Crystallography Open Database"}, "values": {"sites": {"C1": {"Vzz_1e21_V_per_m2": 2.96, "asymmetry": 0.16}, "C2": {"Vzz_1e21_V_per_m2": 2.66, "asymmetry": 0.36}, "C3": {"Vzz_1e21_V_per_m2": 2.62, "asymmetry": 0.35}, "C4": {"Vzz_1e21_V_per_m2": 2.61, "asymmetry": 0.48}, "C5": {"Vzz_1e21_V_per_m2": 2.92, "asymmetry": 0.17}, "C6": {"Vzz_1e21_V_per_m2": 2.87, "asymmetry": 0.18}, "C7": {"Vzz_1e21_V_per_m2": 3.26, "asymmetry": 0.03}, "C8": {"Vzz_1e21_V_per_m2": 3.04, "asymmetry": 0.11}, "C9": {"Vzz_1e21_V_per_m2": 3.07, "asymmetry": 0.11}, "C10": {"Vzz_1e21_V_per_m2": 2.88, "asymmetry": 0.15}, "C11": {"Vzz_1e21_V_per_m2": 2.91, "asymmetry": 0.19}, "C12": {"Vzz_1e21_V_per_m2": 2.75, "asymmetry": 0.47}, "C13": {"Vzz_1e21_V_per_m2": 2.81, "asymmetry": 0.25}, "C14": {"Vzz_1e21_V_per_m2": 3.06, "asymmetry": 0.11}, "H1": {"Vzz_1e21_V_per_m2": 2.45, "asymmetry": 0.08, "isotope": "2H", "quadrupole_coupling_size_MHz": 0.169, "highest_NQR_line_MHz": 0.13}, "H2": {"Vzz_1e21_V_per_m2": 2.66, "asymmetry": 0.06, "isotope": "2H", "quadrupole_coupling_size_MHz": 0.184, "highest_NQR_line_MHz": 0.14}, "H3": {"Vzz_1e21_V_per_m2": 2.84, "asymmetry": 0.06, "isotope": "2H", "quadrupole_coupling_size_MHz": 0.196, "highest_NQR_line_MHz": 0.15}, "H4": {"Vzz_1e21_V_per_m2": 2.57, "asymmetry": 0.05, "isotope": "2H", "quadrupole_coupling_size_MHz": 0.178, "highest_NQR_line_MHz": 0.136}, "H5": {"Vzz_1e21_V_per_m2": 2.84, "asymmetry": 0.08, "isotope": "2H", "quadrupole_coupling_size_MHz": 0.196, "highest_NQR_line_MHz": 0.151}, "H6": {"Vzz_1e21_V_per_m2": 2.76, "asymmetry": 0.07, "isotope": "2H", "quadrupole_coupling_size_MHz": 0.191, "highest_NQR_line_MHz": 0.147}, "H7": {"Vzz_1e21_V_per_m2": 2.91, "asymmetry": 0.05, "isotope": "2H", "quadrupole_coupling_size_MHz": 0.201, "highest_NQR_line_MHz": 0.154}, "H8": {"Vzz_1e21_V_per_m2": 2.41, "asymmetry": 0.06, "isotope": "2H", "quadrupole_coupling_size_MHz": 0.166, "highest_NQR_line_MHz": 0.127}, "H9": {"Vzz_1e21_V_per_m2": 2.82, "asymmetry": 0.05, "isotope": "2H", "quadrupole_coupling_size_MHz": 0.195, "highest_NQR_line_MHz": 0.148}, "H10": {"Vzz_1e21_V_per_m2": 2.85, "asymmetry": 0.07, "isotope": "2H", "quadrupole_coupling_size_MHz": 0.197, "highest_NQR_line_MHz": 0.151}, "H11": {"Vzz_1e21_V_per_m2": 2.74, "asymmetry": 0.05, "isotope": "2H", "quadrupole_coupling_size_MHz": 0.19, "highest_NQR_line_MHz": 0.144}, "H12": {"Vzz_1e21_V_per_m2": 2.27, "asymmetry": 0.08, "isotope": "2H", "quadrupole_coupling_size_MHz": 0.157, "highest_NQR_line_MHz": 0.121}, "H13": {"Vzz_1e21_V_per_m2": 2.89, "asymmetry": 0.07, "isotope": "2H", "quadrupole_coupling_size_MHz": 0.199, "highest_NQR_line_MHz": 0.153}, "H14": {"Vzz_1e21_V_per_m2": 2.92, "asymmetry": 0.07, "isotope": "2H", "quadrupole_coupling_size_MHz": 0.202, "highest_NQR_line_MHz": 0.155}, "H15": {"Vzz_1e21_V_per_m2": 2.61, "asymmetry": 0.04, "isotope": "2H", "quadrupole_coupling_size_MHz": 0.181, "highest_NQR_line_MHz": 0.137}, "H16": {"Vzz_1e21_V_per_m2": 2.9, "asymmetry": 0.07, "isotope": "2H", "quadrupole_coupling_size_MHz": 0.2, "highest_NQR_line_MHz": 0.153}, "H17": {"Vzz_1e21_V_per_m2": 2.87, "asymmetry": 0.06, "isotope": "2H", "quadrupole_coupling_size_MHz": 0.198, "highest_NQR_line_MHz": 0.151}, "N1": {"Vzz_1e21_V_per_m2": 5.57, "asymmetry": 0.15, "isotope": "14N", "quadrupole_coupling_size_MHz": 2.75, "highest_NQR_line_MHz": 2.17}, "N2": {"Vzz_1e21_V_per_m2": -14.1, "asymmetry": 0.6, "isotope": "14N", "quadrupole_coupling_size_MHz": 6.96, "highest_NQR_line_MHz": 6.26}, "Cl": {"Vzz_1e21_V_per_m2": 3.13, "asymmetry": 0.68, "Vzz_axis": "at 28° to the line to its nearest atom, an H", "isotope": "35Cl", "quadrupole_coupling_size_MHz": 6.19, "highest_NQR_line_MHz": 3.33}}}, "ground_state": {"method": "r²SCAN+rVV10", "program": "dft", "energy_above_hull_meV_per_atom": 177, "magnetic_order": "none"}, "notes_on_the_results": {"notes": ["By Löwdin's projections, Cl's p orbital along the axis of Vzz holds 1.84 electrons, and the two across it 1.92 each on average. These counts move charge from anions to cations, so they compare only between sites with like neighbours, and to about 0.03 electron. In our tests an imbalance of under 0.2 electron followed the gradient poorly."]}, "run_times": {"this_property": ["r²SCAN+rVV10 single point with electric field gradients (68 atoms, 72 k-points): 21 s on 16 vCPUs (AMD EPYC).", "r²SCAN+rVV10 single point (68 atoms, 72 k-points): 43 s on 16 vCPUs (AMD EPYC).", "Together these used 17 vCPU-minutes."]}}